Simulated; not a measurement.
{"what": "The passage of one N atom through graphene with a six-atom hole (one ring) whose 6 rim atoms are replaced by N.", "series": ["Non-metal atoms through graphene with a six-atom hole (one ring) whose 6 rim atoms are replaced by N (the atom changes)", "N atoms through openings in graphene (the opening changes)"], "method": "Plane-wave PAW DFT in VASP 6.6.1, with Gaussian smearing of 0.05 eV, and a correction of the energy for the cell's dipole. Structures, and every value that names no other method, are from r²SCAN+rVV10 on a shifted 2×2 k-mesh, at its own lattice constant. Structures, paths and vibrations are on quicker settings (450 eV, coarser grids and softer datasets), and the values under energies are single points at 500 eV. At each minimum and top the next lower total moment was tried too. So was the next higher, if the free guest and the empty sheet have that much, if moments were opposed, or if the gap for turning a spin was under 1.2 eV. Where a low-lying state had two or more unpaired electrons on separate atoms, one start with those opposed was tried as well. The values of HSE06+D3(BJ), rev-vdW-DF2, RPBE+D3(0) are single points at those structures, from r²SCAN+rVV10's lowest spin state and any of another total within 0.4 eV, and not their own minima or saddles. D3 is added by the library dftd3, with no three-body term. Each value under energies includes the change that r²SCAN+rVV10 gave on a shifted 4×4 k-mesh. The periodic cell is neutral, with one guest, and the sheet free-standing, with no substrate or field. Spin is collinear, with no spin–orbit coupling. Energies are static, with no zero-point or thermal terms, except where they say so.", "search": "The learned potential PET-MAD-S 1.6 proposed the structures: it dropped the atom on up to ten spots of each face (or of one, where they're alike) and put it at 16 random places in the sheet, all within 3.4 Å of the defect's middle. The minima and tops given here were then relaxed in r²SCAN+rVV10, with every atom free and the cell fixed, by our own optimiser. A hop's images were roughly relaxed across it, each with a spring to its proposed place, and its saddle was then converged with no spring. A saddle's order was tested only in the guest's own vibrations. The atom was also dropped into the widest channel in r²SCAN+rVV10 itself, and straight over the potential's best landing if that lay within the sheet and no other drop had reached it. The path is the lowest over all those hops, which may be joined through copies by symmetry. Hops that looked far lower than the highest weren't climbed. No path was tried on which the atom stays behind in place of one of the sheet's, or carries one away, so a lower route may exist.", "lab_check": "This kind missed its only measured barrier: r²SCAN+rVV10 gives 4.2 eV for H through flat graphene, four times the 1.0 eV that one lab infers for it (Sun et al., arXiv:1912.09220), perhaps of another process. H's binding to graphene is within 3% of a value inferred from its lifetime on graphite, and Si's bond in graphene's vacancy within 4% of its imaged length. Six of seven observed sites or moments are right. The exception is H on h-BN, which is seen on B in a thin film, and here rests unbonded. Nothing is checked for the chalcogenides, or for a barrier at a defect.", "known_errors": "The search can miss a lower path or minimum. Two random cases that were searched again, harder and from another seed, gave the same within 1 meV, which is too few to say how often. The cell's size is still untested for atoms. The other functionals are at the main one's lattice constant, so part of their spread is strain. In graphene and h-BN, RPBE gains about 0.8 eV for each Å by which the sheet's bonds lengthen in all, which can be most of a low barrier, and rev-vdW-DF2 a third of that. ", "definitions": "A minimum counts if the guest has pulled none of the sheet's atoms from its place and lies within 4.2 Å of the defect's axis, or else only where no other was found. A landing is the lowest such one that an atom dropped from that side relaxed into, which can lie within the sheet, or any lower one on the paths at over 0.5 Å from the middle on that side, if the way from there has the same top. A barrier is the path's top over that landing, so it leaves out the energy to get away again afterwards. The binding energy is the free atom's and the empty sheet's, less that of the deepest minimum that counts, which needn't lie on the path. A height is over the sheet's middle plane, as that lies about the atom. ", "empty_sheet": {"cell": "C60N6", "lattice_constant_A": 2.456, "faces_are_alike": true, "widest_straight_channel_radius_to_the_nuclei_A": 2.84, "buckling_A": 0.0, "cell_moment_muB": 0, "about": "It was relaxed from the lowest form that an earlier search, in our DFT code, had found from starts near the plain cut. One whose atoms have hopped to other sites could be lower.", "largest_move_as_the_opening_relaxed_A": 0.07}, "free_atom_moment_muB": {"r²SCAN+rVV10": 3.0, "HSE06+D3(BJ)": 3.0, "rev-vdW-DF2": 3.0, "RPBE+D3(0)": 3.0}, "outcome": "From above the atom relaxes as far as it does from below, so no barrier was found on the way in. What holds it back is the depth of its minimum. Another drop stopped further out, at a height of 1.2 Å and 0.3 eV higher in r²SCAN+rVV10, and the hop in from there wasn't climbed. In r²SCAN+rVV10 the opening holds the atom 1.5 eV more tightly than the perfect sheet's face does, so getting away costs more than passing. The guest is one of the sheet's own elements, so it can fill an empty site, or change places with one of the sheet's atoms. Only its own passage was searched, and such an exchange may be far easier, so no rate is given.", "energies": {"barrier_from_above_eV": {"r²SCAN+rVV10": 0.0}, "binding_energy_eV": {"r²SCAN+rVV10": 1.99, "HSE06+D3(BJ)": 1.85, "rev-vdW-DF2": 2.35, "RPBE+D3(0)": 2.08}, "deepest_minimum_over_half_a_molecule_of_N₂_eV": {"r²SCAN+rVV10": 2.79, "HSE06+D3(BJ)": 3.02, "rev-vdW-DF2": 2.77, "RPBE+D3(0)": 2.95}, "deepest_minimum_over_an_adatom_on_the_perfect_sheet_eV": {"r²SCAN+rVV10": -1.53, "HSE06+D3(BJ)": -1.44, "rev-vdW-DF2": -1.56, "RPBE+D3(0)": -1.43}}, "agreement": {"binding_energy": "The 4 functionals span 0.50 eV (25% of r²SCAN+rVV10's value), and agree on the sign."}, "landing_from_above": {"height_A": 0.08, "nearest_neighbours_A": {"N": [1.27]}, "moment_in_the_guest's_paw_sphere_muB": 0.76, "guest_bader_charge_e": 0.09, "largest_move_of_a_sheet_atom_A": 0.08, "cell_moment_muB": {"r²SCAN+rVV10": 1.0, "HSE06+D3(BJ)": 1.0, "rev-vdW-DF2": 1.0, "RPBE+D3(0)": 1.0}}, "held_in_the_widest_channel": {"about": "In r²SCAN+rVV10 on the quicker settings, with the atom held at the height at which that is narrowest, and all else roughly relaxed on a spring. It needn't be a minimum or a saddle.", "over_the_free_atom_eV": 0.09}, "structures": {"about": "Cartesian positions in Å, from r²SCAN+rVV10, of the guest and then of 24 of the sheet's atoms about its way.", "cell": [[14.737, 0.0, 0.0], [-7.368, 12.762, 0.0], [0.0, 0.0, 14.0]], "empty": ["C -1.17 3.50 0.00", "N 0.00 2.84 0.00", "C 2.45 -2.76 0.00", "N 2.46 -1.42 0.00", "N 2.46 1.42 0.00", "C 3.62 0.74 0.00", "C 1.17 3.50 0.00", "C 2.45 2.76 0.00", "C 3.62 -0.74 0.00", "C -4.90 -2.83 0.00", "C -3.67 -3.53 0.00", "C -4.89 -1.41 0.00", "C -4.89 1.41 0.00", "C -3.62 0.74 0.00", "C -1.22 -4.94 0.00", "C -2.45 -2.76 0.00", "C -1.17 -3.50 0.00", "C -3.62 -0.74 0.00", "N -2.46 -1.42 0.00", "N -2.46 1.42 0.00", "C -2.45 2.76 0.00", "C 1.22 -4.94 0.00", "N 0.00 -2.84 0.00", "C 1.17 -3.50 0.00"], "landing_from_above": ["N -1.31 -0.76 0.10", "C -1.17 3.51 0.00", "N 0.00 2.84 0.00", "C 2.46 -2.77 0.00", "N 2.46 -1.42 0.00", "N 2.45 1.42 0.00", "C 3.61 0.74 0.00", "C 1.16 3.50 0.00", "C 2.45 2.76 0.00", "C 3.62 -0.75 0.00", "C -4.89 -2.83 0.01", "C -3.65 -3.52 0.01", "C -4.88 -1.40 0.01", "C -4.91 1.43 0.00", "C -3.64 0.76 0.01", "C -1.22 -4.96 0.00", "C -2.42 -2.83 0.02", "C -1.16 -3.53 0.01", "C -3.66 -0.68 0.02", "N -2.41 -1.39 0.05", "N -2.47 1.43 0.01", "C -2.46 2.77 0.00", "C 1.23 -4.95 0.00", "N 0.00 -2.86 0.01", "C 1.17 -3.51 0.00"]}, "run_times": ["r²SCAN+rVV10 relaxations of the perfect sheet's unit in VASP, at eight lattice constants (2 atoms): 292 s on 8 vCPUs (AMD EPYC).", "r²SCAN+rVV10 relaxation in VASP, with any trials of other spin states, 9 runs (66 to 67 atoms): 354 to 5,037 s each on 16 vCPUs (AMD EPYC, Intel Xeon).", "a search for resting places and paths, by the learned potential PET-MAD-S 1.6 (67 atoms): 103 s on 8 vCPUs (AMD EPYC).", "r²SCAN+rVV10 relaxation of one image across its path, in VASP (67 atoms): 1,304 s on 16 vCPUs (Intel Xeon).", "single points in VASP, with any trials of other spin states, by r²SCAN+rVV10, rev-vdW-DF2, RPBE+D3(0), 2 runs (66 to 67 atoms): 1,938 to 5,573 s each on 16 vCPUs (AMD EPYC, Intel Xeon).", "single points in VASP, with any trials of other spin states, by r²SCAN+rVV10, HSE06+D3(BJ), 2 runs (66 to 67 atoms): 1,543 to 5,765 s each on 32 vCPUs (AMD EPYC).", "single points in VASP, with any trials of other spin states, by r²SCAN+rVV10, rev-vdW-DF2, RPBE+D3(0), 2 runs (1 to 2 atoms): 185 to 362 s each on 8 vCPUs (AMD EPYC, Intel Xeon).", "single points in VASP, with any trials of other spin states, by r²SCAN+rVV10, HSE06+D3(BJ), 2 runs (1 to 2 atoms): 123 to 265 s each on 8 vCPUs (AMD EPYC, Intel Xeon).", "single points in VASP, with any trials of other spin states, by r²SCAN+rVV10 (1 atoms): 145 s on 8 vCPUs (AMD EPYC).", "r²SCAN+rVV10 relaxation in VASP, with any trials of other spin states (2 atoms): 235 s on 8 vCPUs (AMD EPYC)."]}